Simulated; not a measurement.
{"formula": "Ba5PdO", "space_group": "C2/c", "property": "electric field gradients and quadrupole couplings", "method": {"name": "r²SCAN", "program": "dft", "known_error": "In our tests on 74 crystals, 83 quadrupole couplings of various elements lay typically 10% from the measured ones, and within 25% four times in five, though small ones can be far off."}, "notes": ["The gradients are for atoms at rest. Vzz is the tensor's principal value of largest size. A coupling is the size of eQVzz/h, for the isotope's tabulated quadrupole moment Q (Stone, IAEA, INDC(NDS)-0833, 2021). A site's number counts its element's sites in the structure's order."], "caution": "Some of these results are doubtful; see the notes after them.", "structure": {"cell": {"a": 11.989, "b": 11.385, "c": 11.882, "beta": 119.33}, "sites": [["Ba", "4e", 0, 0.6688, 0.25], ["Ba", "8f", 0.1015, 0.2804, 0.1572], ["Ba", "8f", 0.1678, 0.0267, 0.4319], ["Pd", "4c", 0.25, 0.25, 0], ["O", "4e", 0, 0.1443, 0.25]], "relaxed_in": "r²SCAN", "starting_structure": "a calculated one from the Alexandria database"}, "values": {"sites": {"Ba1": {"Vzz_1e21_V_per_m2": -5.75, "asymmetry": 0.1, "isotope": "137Ba", "quadrupole_coupling_size_MHz": 32.8, "highest_NQR_line_MHz": 16.4}, "Ba2": {"Vzz_1e21_V_per_m2": -16.6, "asymmetry": 0.11, "isotope": "137Ba", "quadrupole_coupling_size_MHz": 94.9, "highest_NQR_line_MHz": 47.6}, "Ba3": {"Vzz_1e21_V_per_m2": -19.5, "asymmetry": 0.21, "isotope": "137Ba", "quadrupole_coupling_size_MHz": 111, "highest_NQR_line_MHz": 56.1}, "Pd": {"Vzz_1e21_V_per_m2": null}, "O": {"Vzz_1e21_V_per_m2": 0.53, "asymmetry": 0.61, "Vzz_axis": "at 89° to its shortest bond (to Ba)", "isotope": "17O", "quadrupole_coupling_size_MHz": 0.329, "highest_NQR_line_MHz": 0.093}}}, "ground_state": {"method": "r²SCAN", "program": "dft", "energy_above_hull_meV_per_atom": 46, "magnetic_order": "none"}, "notes_on_the_results": {"notes": ["In 10²¹ V/m², Vzz comes out as −4.8 (asymmetry 0.81) at Pd. That isn't given as a value, since it's what is left of large parts that cancel, on which our codes have disagreed.", "By Löwdin's projections, O's p orbital along the axis of Vzz holds 1.66 electrons, and the two across it 1.66 each on average. These counts move charge from anions to cations, so they compare only between sites with like neighbours, and to about 0.03 electron. In our tests an imbalance of under 0.2 electron followed the gradient poorly.", "At Ba1, Ba2 and Ba3, a coarser mesh of k-points may change the gradient by up to a quarter, or by 0.04 × 10²¹ V/m² where it is small.", "Where the asymmetry is near 1, Vzz's sign and axis say little."]}, "run_times": {"this_property": ["r²SCAN single point with electric field gradients, 2 runs (14 atoms): 18 s (144 k-points) and 41 s (288 k-points) on 16 vCPUs (AMD EPYC).", "r²SCAN single point (14 atoms, 144 k-points): 27 s on 16 vCPUs (AMD EPYC).", "Together these used 23 vCPU-minutes."]}}